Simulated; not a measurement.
{"series": "CN* → C* + N* on CsCl-type RuSi(110)", "what_changes": "the layer that covers the face", "about": "These values are gathered from the members' own records, and the series may have further members that aren't given here. A pair of members is compared in the methods that have both. The methods disagree on it if two put it in opposite orders, each by more than any stated margin, and it's otherwise too close to tell if one is within that margin. Signs are counted likewise. A percentage is null where the mean size is within the margin. Agreement between methods doesn't show that they're right.", "quantities": [{"quantity": "the top above the reactants, in eV", "methods_and_checks": ["Plane-wave PAW DFT. rev-vdW-DF2 made the structures and vibrations, from starts that learned potentials proposed, and r²SCAN+rVV10, optB88-vdW and RPBE are single points on those structures. optB88-vdW is close kin to rev-vdW-DF2, so their agreement shows little. RPBE has no dispersion, so it binds large fragments too weakly, to the slab and to each other. A star marks what is adsorbed. Energies are electronic, with no zero-point energy unless they say so. PET-MAD ran with D3 dispersion. A covered cell keeps its whole layer, and no barrier to getting through that is counted. Against 15 barriers of small molecules on Ru, Rh, Ir and NiAl, derived from measurements (three are those of functionals that match molecular beams, one of them RPBE), the mean absolute error was 0.41 eV (46% of the mean size) in rev-vdW-DF2, 0.50 (55%) in r²SCAN+rVV10, 0.35 (39%) in optB88-vdW and 0.16 (18%) in RPBE. On average rev-vdW-DF2 put the 7 from the gas 0.56 eV (77%) too low, the 5 splittings on the surface 0.29 eV (31%) too low and the 3 recombinations 0.28 eV (22%) too high. In rev-vdW-DF2, 29 differences between them of over 0.2 eV (0.87 on average) were 58% off, and 86% had the right sign. So rev-vdW-DF2 missed our pass mark (0.2 eV and 25%, with differences under 50% off and 85% right in sign). RPBE met it. Trends between faces are barely tested. No measured case had a halogen, a precursor or a large ligand, or was on Mo or a silicide. That check is of clean faces. Among spectators only two values were checked, water's binding among O on Ru and CO's barrier to burning among O on Rh (with 0.44 of a layer, against the measured 0.5), and the mean absolute error was 0.18 eV (20% of the mean size) in rev-vdW-DF2, 0.33 (37%) in r²SCAN+rVV10, 0.18 (21%) in optB88-vdW and 0.27 (30%) in RPBE. These are too few for a pass."], "members": [{"member": "none", "rev-vdW-DF2": 2.17, "r²SCAN+rVV10": 2.19, "optB88-vdW": 2.23, "RPBE": 2.62}, {"member": "Si*, 14 in the cell, or 14.4 a nm²", "note": "On the lowest proposed path DFT couldn't converge this step's saddle, so the barrier is only an estimate, which may be too high or too low. Its own record lists doubts.", "rev-vdW-DF2": 1.41, "r²SCAN+rVV10": 1.2, "optB88-vdW": 1.41, "RPBE": 2.0}], "agreement": {"margin": 0.05, "all methods but RPBE": {"on_each_member's_sign": {"agree": 2, "disagree": 0}, "on_each_pair's_order": {"agree": 1, "disagree": 0}}, "all methods": {"on_each_member's_sign": {"agree": 2, "disagree": 0}, "on_each_pair's_order": {"agree": 1, "disagree": 0}}, "r²SCAN+rVV10 against rev-vdW-DF2": {"on_each_member's_sign": {"agree": 2, "disagree": 0}, "on_each_pair's_order": {"agree": 1, "disagree": 0}, "mean_difference": -0.095, "mean_absolute_difference_as_percent_of_the_mean_size": 6.4, "mean_absolute_difference_in_changes_between_members_as_percent_of_their_mean_size": 30.3}, "optB88-vdW against rev-vdW-DF2": {"on_each_member's_sign": {"agree": 2, "disagree": 0}, "on_each_pair's_order": {"agree": 1, "disagree": 0}, "mean_difference": 0.03, "mean_absolute_difference_as_percent_of_the_mean_size": 1.7, "mean_absolute_difference_in_changes_between_members_as_percent_of_their_mean_size": 7.9}, "RPBE against rev-vdW-DF2": {"on_each_member's_sign": {"agree": 2, "disagree": 0}, "on_each_pair's_order": {"agree": 1, "disagree": 0}, "mean_difference": 0.52, "mean_absolute_difference_as_percent_of_the_mean_size": 29.1, "mean_absolute_difference_in_changes_between_members_as_percent_of_their_mean_size": 18.4}}}]}